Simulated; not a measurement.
{"formula": "HfNb15", "space_group": "Pm-3m", "property": "electric field gradients and quadrupole couplings", "method": {"name": "r²SCAN", "program": "dft", "known_error": "In our tests on 74 crystals, 83 quadrupole couplings of various elements lay typically 10% from the measured ones, and within 25% four times in five, though small ones can be far off."}, "notes": ["The gradients are for atoms at rest. Vzz is the tensor's principal value of largest size. A coupling is the size of eQVzz/h, for the isotope's tabulated quadrupole moment Q (Stone, IAEA, INDC(NDS)-0833, 2021). A site's number counts its element's sites in the structure's order.", "Spin–orbit coupling is left out, which can move the gradients at and beside Hf. In our tests it moved some heavy elements' by next to nothing, and Bi's in Bi₂Se₃ by over half."], "caution": "Some of these results are doubtful; see the notes after them.", "values": {"sites": {"Hf": {"Vzz_1e21_V_per_m2": 0.0}, "Nb1": {"Vzz_1e21_V_per_m2": 0.0}, "Nb2": {"Vzz_1e21_V_per_m2": 0.71, "asymmetry": 0.0, "Vzz_axis": "along ⟨100⟩", "isotope": "93Nb", "quadrupole_coupling_size_MHz": 5.46, "highest_NQR_line_MHz": 0.91}, "Nb3": {"Vzz_1e21_V_per_m2": 0.62, "asymmetry": 0.0, "Vzz_axis": "along ⟨100⟩", "isotope": "93Nb", "quadrupole_coupling_size_MHz": 4.79, "highest_NQR_line_MHz": 0.799}, "Nb4": {"Vzz_1e21_V_per_m2": 2.08, "asymmetry": 0.0, "Vzz_axis": "along ⟨111⟩ (along its bonds to Hf and Nb)", "isotope": "93Nb", "quadrupole_coupling_size_MHz": 16.1, "highest_NQR_line_MHz": 2.69}}}, "structure": {"cell": {"a": 6.636}, "sites": [["Hf", "1a", 0, 0, 0], ["Nb", "1b", 0.5, 0.5, 0.5], ["Nb", "3c", 0, 0.5, 0.5], ["Nb", "3d", 0.5, 0, 0], ["Nb", "8g", 0.2536, 0.2536, 0.2536]], "relaxed_in": "r²SCAN", "starting_structure": "a guess, made by putting other elements into another crystal's structure, and relaxing or resizing it with learned potentials"}, "ground_state": {"method": "r²SCAN", "program": "dft", "energy_above_hull_meV_per_atom": 20, "magnetic_order": "none"}, "notes_on_the_results": {"notes": ["At Nb2, a coarser mesh of k-points changes the gradient by 6%.", "At Nb3, a coarser mesh of k-points changes the gradient by 18%.", "By Löwdin's projections, Nb2's d orbitals hold 4.35 electrons, and dxy + dx²−y² − (dxz + dyz)/2 − dz² is −0.02, with z along the axis of Vzz; Nb3's d orbitals hold 4.32 electrons, and dxy + dx²−y² − (dxz + dyz)/2 − dz² is +0.03, with z along the axis of Vzz; Nb4's d orbitals hold 4.35 electrons, and dxy + dx²−y² − (dxz + dyz)/2 − dz² is −0.01, with z along the axis of Vzz. These counts move charge from anions to cations, so they compare only between sites with like neighbours, and to about 0.03 electron. A positive imbalance makes Vzz more positive, but uneven p orbitals, which aren't counted, often outweigh it."]}, "run_times": {"this_property": ["r²SCAN single point with electric field gradients, 2 runs (16 atoms): 25 s (500 k-points) and 35 s (686 k-points) on 4 vCPUs (AMD EPYC).", "r²SCAN single point (16 atoms, 686 k-points): 45 s on 4 vCPUs (AMD EPYC).", "Together these used 7.0 vCPU-minutes."]}}